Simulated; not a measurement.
{"formula": "C10H7N3O", "space_group": "P-1", "property": "band gap", "method": {"name": "HSE06, without phonons or spin–orbit coupling, but for the values that name the coupling", "program": "dft", "known_error": ""}, "notes": ["HSE06's band edges were sought on its k-mesh, at points where the ground state's bands lie at or near their edges, and where its own levels pointed to a narrower gap. So a place that symmetry doesn't fix is usually taken from those bands, and is only rough.", "Coordinates of k are in the reciprocal axes of the conventional cell."], "values": {"band_gap_eV": 3.22, "gap_type": "indirect", "valence_top_at": "near k = (0.35, −0.19, 0.21)", "conduction_bottom_at": "Γ", "least_direct_gap_eV": 3.37, "least_direct_gap_at": "near k = (0.02, 0.13, −0.04)", "band_gap_with_spin_orbit_eV": 3.22}, "structure": {"cell": {"a": 6.08, "b": 6.934, "c": 10.729, "alpha": 79.97, "beta": 76.6, "gamma": 67.52}, "sites": [["C", "2i", 0.0462, 0.2595, 0.454], ["C", "2i", 0.067, 0.2098, 0.5881], ["C", "2i", 0.0859, 0.3326, 0.2498], ["C", "2i", 0.1023, 0.1239, 0.8479], ["C", "2i", 0.1184, 0.8311, 0.1887], ["C", "2i", 0.1362, 0.7888, 0.318], ["C", "2i", 0.1509, 0.6607, 0.7056], ["C", "2i", 0.2004, 0.3607, 0.1233], ["C", "2i", 0.2892, 0.1633, 0.6254], ["C", "2i", 0.3051, 0.1202, 0.7548], ["H", "2i", 0.1168, 0.0953, 0.9486], ["H", "2i", 0.2788, 0.8228, 0.1164], ["H", "2i", 0.3086, 0.7486, 0.3468], ["H", "2i", 0.3356, 0.5574, 0.8534], ["H", "2i", 0.4468, 0.1611, 0.5526], ["H", "2i", 0.4768, 0.0824, 0.7841], ["H", "2i", 0.4875, 0.6515, 0.7089], ["O", "2i", 0.1757, 0.7075, 0.5766], ["N", "2i", 0.2035, 0.2834, 0.3544], ["N", "2i", 0.2984, 0.3821, 0.018], ["N", "2i", 0.3402, 0.6183, 0.7597]], "relaxed_in": "r²SCAN+rVV10", "starting_structure": "a measured one from the Crystallography Open Database"}, "ground_state": {"method": "r²SCAN+rVV10", "program": "dft", "energy_above_hull_meV_per_atom": 252, "band_gap_eV": 2.52, "magnetic_order": "none"}, "notes_on_the_results": {"notes": ["Spin–orbit coupling doesn't change the gap in r²SCAN on this structure, and so is taken not to change HSE06's.", "The remaining notes are on the crystal's structure and ground state.", "Its volume ends 5% smaller than in the measured structure from which it began. The calculation leaves out thermal and zero-point expansion."]}, "run_times": {"this_property": ["HSE06 single point with band energies (42 atoms, 24 k-points, bands at 6 k-points): 26 s on 16 vCPUs (AMD EPYC).", "r²SCAN single point, 2 runs (42 atoms): 6 s (24 k-points) and 13 s (108 k-points) on 16 vCPUs (AMD EPYC).", "r²SCAN single point with band energies, 3 runs (42 atoms, 24 k-points): from 8 s (bands at 37 k-points) to 16 s (bands at 114 k-points) on 16 vCPUs (AMD EPYC), summing to 33 s.", "r²SCAN+SOC single point with band energies (42 atoms, 24 k-points, with a search for the band edges over many further k-points): 17 s on 16 vCPUs (AMD EPYC).", "Together these used 25 vCPU-minutes.", "Of these, the runs added for a study of the band edges with spin–orbit coupling (methods run: r²SCAN, r²SCAN+SOC) used 18 vCPU-minutes.", "A calculation may also rest on runs that weren't added for it."]}}